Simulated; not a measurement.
{"formula": "RaSrGa4O8", "space_group": "Imm2", "property": "refractive index and optical absorption", "method": {"name": "r²SCAN by independent particles, moved to HSE06's gap, without excitons, local fields, phonons or spin–orbit coupling", "program": "dft", "known_error": "In our tests on 54 crystals with direct gaps over 1.2 eV, it missed the refractive index measured below the gap by 3% on average, while Abbe numbers were about a quarter too high, and absorption near the edge was often only half the measured."}, "notes": ["The remaining notes are on the crystal's structure and ground state.", "Nearly all the compounds of Ra from which the hull is built are copies of like elements' compounds, so a missing competing phase is likelier than usual.", "The gap in r²SCAN is typically 20 to 30% too narrow, by our tests."], "structure": {"cell": {"a": 8.526, "b": 9.352, "c": 5.238}, "sites": [["Ra", "2a", 0, 0, 0], ["Sr", "2b", 0, 0.5, 0.43], ["Ga", "8e", 0.2049, 0.3324, 0.9541], ["O", "4c", 0.2053, 0, 0.5683], ["O", "4d", 0, 0.3238, 0.0643], ["O", "8e", 0.2103, 0.3287, 0.6023]], "relaxed_in": "r²SCAN", "starting_structure": "a guess, made by putting other elements into another crystal's structure, with its cell estimated from like compounds, by learned potentials and a fit to DFT's volumes"}, "values": {"refractive_index_at_long_wavelengths": 1.77, "electronic_permittivity": 3.13, "refractive_index_at_589_nm": 1.79, "refractive_index_at_589_nm_by_polarisation": {"along a": 1.78, "along b": 1.81, "along c": 1.8}, "birefringence_at_long_wavelengths": 0.028, "birefringence_at_589_nm": 0.03, "abbe_number": 43, "onset_of_direct_absorption_at_1_per_μm_eV": 4.87, "onset_above_band_gap_eV": 0.04, "onset_of_direct_absorption_at_10_per_μm_eV": 5.43, "direct_absorption_at_589_nm_per_μm": 0, "efficiency_of_an_ideal_solar_cell_0.5_μm_thick_by_direct_absorption_percent": 0.0}, "ground_state": {"method": "r²SCAN", "program": "dft", "energy_above_hull_meV_per_atom": 0, "magnetic_order": "none"}, "notes_on_the_results": {"notes": ["Every transition is moved up by 1.06 eV, which makes the least direct gap 4.84 eV, as in HSE06. That is also its band gap, to within 0.02 eV.", "The transition across r²SCAN's least direct gap, at Γ, is allowed: its Kane energy 2|p|²/m is 2.30 eV, as a mean over polarisations (6.9 along a, 0.00 along b and 0.00 along c). Another strong transition lies only 0.06 eV higher, and isn't counted.", "The polarisations' onsets lie close together: their spread, from where one reaches 1 per μm to where all do, is 0.05 eV.", "Up to 12 eV, the mean ε₂, smoothed by 0.1 eV, has peaks of 2.6 at 8.6 eV and 3.0 at 10.9 eV.", "The onsets share the error of HSE06's gap. In our tests on crystals other than halides to which it gave 4 to 6 eV, HSE06 missed 14 measured band gaps by 0.4 eV on average, nearly always too narrow, and 28 edges of absorption by as much, either way."]}, "run_times": {"this_property": ["HSE06 single point with band energies (14 atoms, 32 k-points, bands at 2 k-points): 17 s on 16 vCPUs (AMD EPYC).", "r²SCAN single point with independent-particle optics, 2 runs (14 atoms, 96 k-points): 46 s (1 k-point for the optics, 36 empty bands) and 11 min (55 empty bands, k·p interpolation between the k-points) on 4 vCPUs (Intel Xeon).", "Together these used 52 vCPU-minutes."]}}